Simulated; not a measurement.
{"molecule": "MoO2", "what": "How molybdenum dioxide ionises, takes up an electron and breaks into ions, in the gas", "formula": "MoO2", "about": "Each species is calculated as one molecule in vacuum, in its lowest form found. Molecules are chosen to fill series, and some have never been made.", "series": ["The ions of MO2, in the gas", "The ions of MoX2 (X doubly bound), in the gas", "The ions of MoOₙ, in the gas", "The ions of MoO₂₋ₙSₙ, in the gas", "The ions of MoO2Hₙ, in the gas", "The ions of MoO2Meₙ, in the gas", "The ions of MoO2Fₙ, in the gas", "The ions of MoO2Clₙ, in the gas", "The ions of MoO2Brₙ, in the gas", "The ions of MoO2Iₙ, in the gas", "The ions of MoO2(NH2)ₙ, in the gas", "The ions of MoO2(NMe2)ₙ, in the gas", "The ions of MoO2(OH)ₙ, in the gas", "The ions of MoO2(OMe)ₙ, in the gas", "The ions of MoO2(acac)ₙ, in the gas", "The ions of MoO2(Me-amd)ₙ, in the gas", "Ions by the loss of O from MO2, in the gas", "Ions by the loss of X from MoX2 (X doubly bound), in the gas", "Ions by the loss of O from MoOₙ, in the gas", "Ions by the loss of O from MoO2Hₙ, in the gas", "Ions by the loss of O from MoO2Meₙ, in the gas", "Ions by the loss of O from MoO2Fₙ, in the gas", "Ions by the loss of O from MoO2Clₙ, in the gas", "Ions by the loss of O from MoO2Brₙ, in the gas", "Ions by the loss of O from MoO2Iₙ, in the gas", "Ions by the loss of O from MoO2(NH2)ₙ, in the gas", "Ions by the loss of O from MoO2(NMe2)ₙ, in the gas", "Ions by the loss of O from MoO2(OH)ₙ, in the gas", "Ions by the loss of O from MoO2(OMe)ₙ, in the gas", "Ions by the loss of O from MoO2(acac)ₙ, in the gas", "Ions by the loss of O from MoO2(Me-amd)ₙ, in the gas"], "method": {"program": "PySCF 2.15.1, with density fitting. Our own code converges most of its orbitals, by direct minimisation, moves the atoms, and does some of its sums in a faster order.", "structures": "Relaxed in ωB97X-D3(BJ) and def2-TZVP (def2-SVP on C and H past 12 atoms), with core potentials beyond Kr, and with diffuse s and p functions for an anion. Differences of its forces gave the harmonic vibrations. Hirshfeld's charges and spins rest on spherical, spin-restricted Hartree–Fock atoms in their ground configurations, with fractional fillings.", "search": "A neutral's shapes, conformers and spins were searched with the learned potential OrbMol-v2, and then with DFT. Each ion was relaxed in its likely spins, first in def2-SVP, from the neutral's structure, from forms that the potential proposed and, with up to 8 atoms, from stretched and bent ones. It's the lowest form that any start reached, even if its bonds changed. Other isomers weren't searched for, and may lie lower.", "energies": "Differences of single points on those structures, with all electrons and scalar relativity (X2C), in x2c-TZVPPall with diffuse s, p and d functions (on H, x2c-TZVPall with a diffuse s). Each electronic state is the lowest found in ωB97X-D3(BJ), and the other methods start from it. Open shells are unrestricted, and so is a singlet where that was found to lower it. The main method is ωB97M-V, whose VV10 term is added after convergence, and B2GP-PLYP is a double hybrid. Each species has the spin that is lowest in ωB97M-V, unless all three other functionals put another lower. PBE0, and r²SCAN more so, tend to spread a hole or an extra electron too widely, which makes such ions too stable. An anion counts only if it holds its electron, in ωB97M-V and at its own structure, since the energy of one that doesn't depends on the basis.", "CCSD(T)": "On BHandHLYP's determinant of the same state, in x2c-QZVPPall with diffuse s to f functions (on H, x2c-TZVPPall with diffuse s and p). The empty orbitals are cut to the natural ones with fillings over about 10⁻⁴, and MP2 adds the rest. The valence is correlated, with the outer core of groups 1 to 12 and the filled d shell of groups 13 and 14. It isn't extrapolated to a complete basis.", "shared_terms": "Every method's value includes the same spin–orbit shift, from two-component X2C with Boettger's screening, in a split-valence basis, with 30% exact and 70% non-collinear Slater exchange, whose spin part is scaled where a transition metal's spin would otherwise change. In tests that scaling itself lowered a state by up to 0.14 eV (2% of an ionisation energy), and which states had it isn't recorded. The shift can also miss much of a degenerate level's lowering, which matters most in small radicals of heavy metals. Adiabatic values and thresholds are for 0 K, with the same unscaled zero-point energies. Vertical ones have none. An affinity is positive where the anion lies below the neutral.", "neutrals_whose_search_was_refined_in_PBE0-D3(BJ)_in_dft": ["MoO2", "MoO"]}, "checks_against_measurements": ["On 24 measured vertical ionisation energies of transition metals' compounds (d⁰ and d¹⁰ halides and oxides, metallocenes and two carbonyls), ωB97M-V is off by a mean of 0.22 eV (2.3%), which passes the limit of 5% that was set beforehand, as do its trends. It had no case like this one, so this counts as unchecked.", "On 23 measured adiabatic ionisation energies of transition metals' compounds (small oxides, carbonyls, Cp compounds and three monofluorides), ωB97M-V is off by a mean of 0.22 eV (2.9%), which passes the limit of 5% that was set beforehand, as do its trends. Its mean signed error is -1.8%, and its largest is 0.68 eV. Its differences between related molecules are 16% off, and 37 of the 38 that are clearly not zero have the right sign. The other methods' mean errors are PBE0-D3(BJ) 2.4% on 23, r²SCAN-D4 2.7% on 23, B2GP-PLYP-D3(BJ) 7.1% on 23, CCSD(T) 1.7% on 14.", "On 36 measured adiabatic electron affinities of transition metals' compounds (mostly oxides and carbonyls, with only two halides), ωB97M-V is off by a mean of 0.20 eV (9.8%), which passes the limit of 12% that was set beforehand, as do its trends. Its mean signed error is -5.6%, and its largest is 0.82 eV. Its differences between related molecules are 32% off, and 71 of the 72 that are clearly not zero have the right sign. The other methods' mean errors are PBE0-D3(BJ) 9.5% on 36, r²SCAN-D4 10.7% on 36, B2GP-PLYP-D3(BJ) 18.5% on 36, CCSD(T) 4.9% on 30.", "On 14 measured vertical detachment energies (two thirds of them of metal halides' closed-shell anions), ωB97M-V is off by a mean of 0.13 eV (2.7%), but that is too few to judge. It gave no value for 1 more. Its mean signed error is -2.0%, and its largest is 0.22 eV. Its differences between related molecules are 17% off, and 5 of the 5 that are clearly not zero have the right sign. The other methods' mean errors are PBE0-D3(BJ) 11.1% on 14, r²SCAN-D4 15.0% on 14, B2GP-PLYP-D3(BJ) 5.4% on 14, CCSD(T) 1.2% on 14.", "On 16 measured thresholds of dissociative ionisation (of halomethanes, three hydrides and three carbonyls), ωB97M-V is off by a mean of 0.25 eV (2.1%), which passes the limit of 3% that was set beforehand, as do its trends. It had no case like this one, so this counts as unchecked.", "Vertical affinities and the other thresholds have no check of their own."], "check_of_the_search": "120 of these molecules, of up to 25 atoms, were drawn at random and calculated again from other starts, with twice the search. Of 63 main-group ones, 59 kept their ionisation energies and adiabatic affinity within 0.05 eV (about 0.5% of an ionisation energy), and in 1 a value changed by over 0.2 eV or only one search found the ion. Of 57 with a transition metal, 54 kept their ionisation energies and adiabatic affinity within 0.05 eV (about 0.5% of an ionisation energy), and in none a value changed by over 0.2 eV or only one search found the ion.", "check_in_a_second_code": "Psi4 1.11 repeated ωB97M-V's single points for 56 small molecules drawn at random, from its own first guess and with no search for the electronic state. Of 99 adiabatic ionisation energies and affinities, 88 agree within 0.02 eV (about 0.2% of an ionisation energy, or 1% of an affinity), and 9 differ by over 0.1 eV. In 8 of those Psi4's total energies are the higher, as they would be if it stopped in a higher state. The median difference is 0.3 meV. ", "doubts": ["Some of these results are doubtful; see the notes after them."], "ionisation": {"vertical_ionisation_energy": {"eV": {"ωB97M-V": 8.78, "PBE0-D3(BJ)": 8.85, "r²SCAN-D4": 8.77, "B2GP-PLYP-D3(BJ)": 9.39, "CCSD(T)": 8.55}, "agreement": "They agree on its sign, and span 0.84 eV (10% of ωB97M-V's).", "of_which_eV": {"spin–orbit": 0.0}}, "adiabatic_ionisation_energy": {"eV": {"ωB97M-V": 8.63, "PBE0-D3(BJ)": 8.69, "r²SCAN-D4": 8.65, "B2GP-PLYP-D3(BJ)": 8.6, "CCSD(T)": 8.46}, "agreement": "They agree on its sign, and span 0.23 eV (3% of ωB97M-V's).", "of_which_eV": {"zero-point": 0.01, "spin–orbit": 0.0}}, "the_ion's_relaxation_from_the_neutral's_structure_in_ωB97M-V_eV": -0.17, "the_orbital_that_is_emptied_in_ωB97M-V": {"percent_on": {"Mo 4d": 64, "O 2p": 28, "beyond the free atoms' filled and partly filled shells": 8}, "rms_radius_Å": 1.4, "without_that_electron_it_is_a": "doublet"}}, "attachment": {"vertical_electron_affinity": {"eV": {"ωB97M-V": 1.8, "PBE0-D3(BJ)": 1.77, "r²SCAN-D4": 1.67, "B2GP-PLYP-D3(BJ)": 1.55, "CCSD(T)": 1.73}, "agreement": "They agree on its sign, and span 0.25 eV (14% of ωB97M-V's).", "of_which_eV": {"spin–orbit": 0.0}}, "adiabatic_electron_affinity": {"eV": {"ωB97M-V": 2.09, "PBE0-D3(BJ)": 2.06, "r²SCAN-D4": 1.97, "B2GP-PLYP-D3(BJ)": 1.87, "CCSD(T)": 2.07}, "agreement": "They agree on its sign, and span 0.22 eV (11% of ωB97M-V's).", "of_which_eV": {"zero-point": 0.01, "spin–orbit": 0.0}}, "anion's_vertical_detachment_energy": {"eV": {"ωB97M-V": 2.27, "PBE0-D3(BJ)": 2.29, "r²SCAN-D4": 2.23, "B2GP-PLYP-D3(BJ)": 2.09, "CCSD(T)": 2.27}, "agreement": "They agree on its sign, and span 0.20 eV (9% of ωB97M-V's).", "of_which_eV": {"spin–orbit": 0.0}}, "the_ion's_relaxation_from_the_neutral's_structure_in_ωB97M-V_eV": -0.28, "the_extra_electron's_orbital_in_the_relaxed_anion_in_ωB97M-V": {"percent_on": {"Mo 5s": 49, "Mo 4d": 24, "O 2p": 11, "beyond the free atoms' filled and partly filled shells": 16}, "rms_radius_Å": 1.8, "without_that_electron_it_is_a": "triplet"}}, "breaking": {"a_threshold_is": "The least energy that an electron has to bring, for two parts at rest in their lowest forms. An ion can appear later than that, since no barrier or rate of breaking is calculated, and attachment happens only at the molecule's resonances, which aren't calculated either. A negative threshold means that the step gives out energy. To break a bond into neutrals or an ion pair, an electron usually has to excite the molecule first, which can take several eV more than the energy given. Only the breaks that are listed were calculated, and another, such as one within a ligand or the loss of H2 or HX, may need less.", "breaks": [{"parts": [{"species": "MoO", "name": "molybdenum monoxide", "spins": {"MoO": "quintet", "MoO⁺": "quartet", "MoO⁻": "quartet"}, "in_ωB97M-V_eV": {"adiabatic ionisation energy": 7.53, "adiabatic electron affinity": 1.18}}, {"species": "O", "name": "oxygen atom", "spins": {"O": "triplet", "O⁺": "quartet", "O⁻": "doublet"}, "in_ωB97M-V_eV": {"adiabatic ionisation energy": 13.79, "adiabatic electron affinity": 1.47}}], "thresholds": [{"bond dissociation energy at 0 K": "MoO2 → MoO + O", "eV": {"ωB97M-V": 6.25, "PBE0-D3(BJ)": 6.16, "r²SCAN-D4": 6.55, "B2GP-PLYP-D3(BJ)": 6.65, "CCSD(T)": 6.48}, "agreement": "They agree on its sign, and span 0.49 eV (8% of ωB97M-V's).", "of_which_eV": {"zero-point": -0.08, "spin–orbit": -0.04}}, {"dissociative ionisation": "e⁻ + MoO2 → MoO⁺ + O + 2 e⁻", "eV": {"ωB97M-V": 13.79, "PBE0-D3(BJ)": 13.79, "r²SCAN-D4": 14.23, "B2GP-PLYP-D3(BJ)": 14.04, "CCSD(T)": 13.89}, "agreement": "They agree on its sign, and span 0.44 eV (3% of ωB97M-V's).", "of_which_eV": {"zero-point": -0.08, "spin–orbit": 0.01}, "dissociation_energy_of_MoO2⁺_into_these_in_ωB97M-V_eV": 5.15}, {"dissociative ionisation": "e⁻ + MoO2 → MoO + O⁺ + 2 e⁻", "eV": {"ωB97M-V": 20.04, "PBE0-D3(BJ)": 19.99, "r²SCAN-D4": 20.24, "B2GP-PLYP-D3(BJ)": 20.3, "CCSD(T)": 19.98}, "agreement": "They agree on its sign, and span 0.32 eV (2% of ωB97M-V's).", "of_which_eV": {"zero-point": -0.08, "spin–orbit": -0.04}, "dissociation_energy_of_MoO2⁺_into_these_in_ωB97M-V_eV": 11.41}, {"dissociative attachment": "e⁻ + MoO2 → MoO⁻ + O", "eV": {"ωB97M-V": 5.07, "PBE0-D3(BJ)": 5.24, "r²SCAN-D4": 5.67, "B2GP-PLYP-D3(BJ)": 5.59, "CCSD(T)": 5.24}, "agreement": "They agree on its sign, and span 0.60 eV (12% of ωB97M-V's).", "of_which_eV": {"zero-point": -0.09, "spin–orbit": -0.04}, "dissociation_energy_of_MoO2⁻_into_these_in_ωB97M-V_eV": 7.16}, {"dissociative attachment": "e⁻ + MoO2 → MoO + O⁻", "eV": {"ωB97M-V": 4.78, "PBE0-D3(BJ)": 4.79, "r²SCAN-D4": 5.06, "B2GP-PLYP-D3(BJ)": 5.27, "CCSD(T)": 5.08}, "agreement": "They agree on its sign, and span 0.49 eV (10% of ωB97M-V's).", "of_which_eV": {"zero-point": -0.08, "spin–orbit": -0.04}, "dissociation_energy_of_MoO2⁻_into_these_in_ωB97M-V_eV": 6.87}, {"ion pair": "e⁻ + MoO2 → MoO⁺ + O⁻ + e⁻", "eV": {"ωB97M-V": 12.32, "PBE0-D3(BJ)": 12.42, "r²SCAN-D4": 12.74, "B2GP-PLYP-D3(BJ)": 12.66, "CCSD(T)": 12.49}, "agreement": "They agree on its sign, and span 0.42 eV (3% of ωB97M-V's).", "of_which_eV": {"zero-point": -0.08, "spin–orbit": 0.01}}]}], "notes": ["In ωB97M-V the lowest dissociative ionisation here is e⁻ + MoO2 → MoO⁺ + O + 2 e⁻, at 13.79 eV. It's the lowest in the other methods too.", "In ωB97M-V the lowest dissociative attachment here is e⁻ + MoO2 → MoO + O⁻, at 4.78 eV. It's the lowest in the other methods too."]}, "structures": [{"species": "MoO2", "spin": "triplet", "⟨S²⟩_in_ωB97M-V": 2.01, "spins_relaxed": ["singlet", "triplet"], "electronic_energies_of_other_low_spins_over_this_one_eV": {"singlet": {"ωB97M-V": 0.24, "PBE0-D3(BJ)": 0.26, "r²SCAN-D4": 0.2, "B2GP-PLYP-D3(BJ)": 0.25, "note": "This is a mixture of spins (⟨S²⟩ is 0.99 in ωB97M-V), so the pure singlet's gap may differ much. It's probably about twice as large."}}, "in_ωB97X-D3(BJ)": {"parts": [{"part": "Mo", "count": 1, "Hirshfeld_charge_e": 0.78, "Hirshfeld_spin": 1.86}, {"part": "O", "count": 2, "distances_Å": {"Mo–O": 1.682}, "Hirshfeld_charge_e": -0.39, "Hirshfeld_spin": 0.07}], "angles_degrees": {"O–Mo–O": [116]}, "zero_point_energy_eV": 0.145, "harmonic_wavenumbers_cm⁻¹": "290 990 1055", "atoms_Å": "Mo 0.000 0.000 0.000; O -1.573 -0.443 0.401; O 0.814 -1.054 -1.028"}}, {"species": "MoO2⁺", "spin": "doublet", "⟨S²⟩_in_ωB97M-V": 0.76, "spins_relaxed": ["doublet", "quartet"], "starts_relaxed": {"by the learned potential": 22, "by DFT": 8}, "in_ωB97X-D3(BJ)": {"parts": [{"part": "Mo", "count": 1, "Hirshfeld_charge_e": 1.36, "Hirshfeld_spin": 0.91}, {"part": "O", "count": 2, "distances_Å": {"Mo–O": 1.641}, "Hirshfeld_charge_e": -0.18, "Hirshfeld_spin": 0.05}], "angles_degrees": {"O–Mo–O": [107]}, "zero_point_energy_eV": 0.159, "harmonic_wavenumbers_cm⁻¹": "356 1056 1146", "atoms_Å": "Mo 0.000 0.000 0.000; O -1.506 -0.564 0.326; O 0.717 -1.099 -0.985"}}, {"species": "MoO2⁻", "spin": "quartet", "⟨S²⟩_in_ωB97M-V": 3.76, "spins_relaxed": ["doublet", "quartet"], "electronic_energies_of_other_low_spins_over_this_one_eV": {"doublet": {"ωB97M-V": 0.41, "PBE0-D3(BJ)": 0.43, "r²SCAN-D4": 0.28, "B2GP-PLYP-D3(BJ)": 0.36, "note": "This is a mixture of spins (⟨S²⟩ is 1.57 in ωB97M-V), so the pure doublet's gap may differ much."}}, "starts_relaxed": {"by the learned potential": 36, "by DFT": 14}, "in_ωB97X-D3(BJ)": {"parts": [{"part": "Mo", "count": 1, "Hirshfeld_charge_e": 0.14, "Hirshfeld_spin": 2.92}, {"part": "O", "count": 2, "distances_Å": {"Mo–O": 1.736}, "Hirshfeld_charge_e": -0.57, "Hirshfeld_spin": 0.04}], "angles_degrees": {"O–Mo–O": [131]}, "zero_point_energy_eV": 0.13, "harmonic_wavenumbers_cm⁻¹": "260 886 950", "atoms_Å": "Mo 0.000 0.000 0.000; O 1.202 1.184 -0.409; O -0.124 -1.678 -0.428"}}], "notes_on_the_results": {"doubts": ["CCSD(T) is unsure, since its triples move it by 0.83 eV for e⁻ + MoO2 → MoO + O⁺ + 2 e⁻ (and over 0.6 eV for 3 more thresholds).", "In the reference determinant of B2GP-PLYP-D3(BJ), MoO2⁺ is a mixture of spins (⟨S²⟩ is 0.91, against 0.75 for a pure doublet), which makes B2GP-PLYP-D3(BJ) less sure.", "The methods disagree on the spin of MoO⁺: the doublet is lower in ωB97M-V, by up to 0.10 eV. The relaxed MoO⁺ is taken as the quartet in every method.", "The methods disagree on the spin of MoO⁻: the sextet is lower in PBE0-D3(BJ) and r²SCAN-D4, by up to 0.23 eV. The relaxed MoO⁻ is taken as the quartet in every method.", "In the reference determinant of B2GP-PLYP-D3(BJ), MoO2⁺ at the neutral's structure is a mixture of spins (⟨S²⟩ is 1.34, against 0.75 for a pure doublet), which makes B2GP-PLYP-D3(BJ) less sure."]}, "run_times": ["ωB97X-D3(BJ) relaxations of a neutral species, with its vibrations, and its single points in four functionals and with spin–orbit coupling, and its ions at that structure, its Hartree–Fock orbitals and its dipole in small fields, in PySCF, 3 runs (1 to 3 atoms): 36 to 713 s each on 4 vCPUs (AMD EPYC).", "CCSD(T) in a quadruple-zeta basis, in PySCF, 3 runs (3 atoms): 150 to 441 s each on 8 vCPUs (AMD EPYC, Intel Xeon).", "search over the ions' shapes, conformers and spins, with the learned potential OrbMol-v2 (3 atoms): 17 s on 4 vCPUs (AMD EPYC).", "ωB97X-D3(BJ) relaxations of a cation, with its vibrations, and its single points in four functionals and with spin–orbit coupling, in PySCF, 3 runs (1 to 3 atoms): 7 to 229 s each on 4 vCPUs (AMD EPYC).", "ωB97X-D3(BJ) relaxations of an anion, with its vibrations, and its single points in four functionals and with spin–orbit coupling, in PySCF, 3 runs (1 to 3 atoms): 10 to 383 s each on 4 vCPUs (AMD EPYC).", "CCSD(T) in a quadruple-zeta basis, in PySCF, 6 runs (1 to 2 atoms): 5 to 182 s each on 4 vCPUs (AMD EPYC)."]}